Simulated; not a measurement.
{"formula": "K5H4Br", "space_group": "R-3m", "property": "electric field gradients and quadrupole couplings", "method": {"name": "r²SCAN+rVV10", "program": "dft", "known_error": "In our tests on 74 crystals, 83 quadrupole couplings of various elements lay typically 10% from the measured ones, and within 25% four times in five, though small ones can be far off."}, "notes": ["The gradients are for atoms at rest. Vzz is the tensor's principal value of largest size. A coupling is the size of eQVzz/h, for the isotope's tabulated quadrupole moment Q (Stone, IAEA, INDC(NDS)-0833, 2021). A site's number counts its element's sites in the structure's order.", "Our tests had no ²H.", "The remaining notes are on the crystal's structure and ground state.", "The gap in r²SCAN+rVV10 is typically 20 to 30% too narrow, by our tests."], "structure": {"cell": {"a": 4.125, "c": 50.647}, "sites": [["K", "3a", 0, 0, 0], ["K", "6c", 0, 0, 0.2083], ["K", "6c", 0, 0, 0.3957], ["H", "6c", 0, 0, 0.0937], ["H", "6c", 0, 0, 0.3021], ["Br", "3b", 0, 0, 0.5]], "relaxed_in": "r²SCAN+rVV10", "starting_structure": "a calculated one from the Alexandria database"}, "values": {"sites": {"K1": {"Vzz_1e21_V_per_m2": 0.65, "asymmetry": 0.0, "isotope": "39K", "quadrupole_coupling_size_MHz": 0.948, "highest_NQR_line_MHz": 0.474}, "K2": {"Vzz_1e21_V_per_m2": -0.62, "asymmetry": 0.0, "isotope": "39K", "quadrupole_coupling_size_MHz": 0.897, "highest_NQR_line_MHz": 0.449}, "K3": {"Vzz_1e21_V_per_m2": 0.65, "asymmetry": 0.0, "isotope": "39K", "quadrupole_coupling_size_MHz": 0.944, "highest_NQR_line_MHz": 0.472}, "H1": {"Vzz_1e21_V_per_m2": -0.013, "asymmetry": 0.0, "isotope": "2H", "quadrupole_coupling_size_MHz": 0.0009, "highest_NQR_line_MHz": 0.0007}, "H2": {"Vzz_1e21_V_per_m2": -0.014, "asymmetry": 0.0, "isotope": "2H", "quadrupole_coupling_size_MHz": 0.0009, "highest_NQR_line_MHz": 0.0007}, "Br": {"Vzz_1e21_V_per_m2": 6.19, "asymmetry": 0.0, "Vzz_axis": "along c", "isotope": "79Br", "quadrupole_coupling_size_MHz": 46.2, "highest_NQR_line_MHz": 23.1}}}, "ground_state": {"method": "r²SCAN+rVV10", "program": "dft", "energy_above_hull_meV_per_atom": 19, "magnetic_order": "none"}, "notes_on_the_results": {"notes": ["By Löwdin's projections, Br's p orbital along the axis of Vzz holds 1.91 electrons, and the two across it 1.94 each on average. These counts move charge from anions to cations, so they compare only between sites with like neighbours, and to about 0.03 electron. In our tests an imbalance of under 0.2 electron followed the gradient poorly."]}, "run_times": {"this_property": ["r²SCAN+rVV10 single point with electric field gradients (10 atoms, 196 k-points): 14 s on 4 vCPUs (Intel Xeon).", "r²SCAN+rVV10 single point (10 atoms, 196 k-points): 22 s on 4 vCPUs (Intel Xeon).", "Together these used 2.4 vCPU-minutes."]}}